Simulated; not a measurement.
{"material": "amorphous Al₀.₇Si₀.₃O₁.₆₅ on InP", "family": "amorphous insulators on silicon, germanium and other cubic channels", "design": {"channel": "InP", "host": "Al", "guest": "Si", "share": 0.3, "nitrogen": 0}, "what": "one cell of amorphous Al₀.₇Si₀.₃O₁.₆₅", "formula": "Al32O76Si14", "method": "Quenched from the melt with the learned potential PET-MAD, which also gave the vibrations, and relaxed with its cell in r²SCAN (our DFT code). The gap with vibrations is from one snapshot, so its difference from the gap at rest is noisy. A gap is at Γ. It passes over one filled level for every 20 anions, and up to as many empty ones that are spread over fewer than ten atoms. Our DFT code is version 0.2.0, and VASP is version 6.6.1, in our patched build r10. PET-MAD gives forces in two ways, as the gradient of its energy and by a quicker direct prediction, which needn't agree with it. This cell was quenched with the gradient, and the glasses in the method's own check against measurements with the direct forces. The optical permittivity is from r²SCAN in VASP.", "check_against_measurements": {"summary": "This method failed its check, against internal photoemission from one group on 12 channels and photoemission from seven groups on silicon. Between channels, a change in the insulator's conduction edge over the channel's valence edge was 0.68 eV off (root mean square), where 0.5 was allowed and predicting no change gives 0.70. A change of insulator was 0.69 eV off for electrons, against 0.64, and 0.87 for holes, against 0.92. Without silica, both were about twice as far off as predicting no change. Against internal photoemission, the conduction edges of insulators other than silica lay 0.5 eV too low on silicon, on average, and 0.5 eV too high on germanium. Barriers for holes were 0.7 eV too high on average, and Al₂O₃'s and HfO₂'s on silicon 0.9 to 2.3 eV too high. Nine of the alloy channels weren't compared, SiGe among them. The channel's gap, which the barrier for electrons subtracts, is unchecked, as are the density, the permittivity and the bonds.", "properties": {}}, "caveats": ["By our own rule, a cell is partly crystallised if its cations' strongest Bragg peak is over half a perfect crystal's. Glassy ones have 0.15 to 0.4 of it, and some lie between.", "The hybrid's gaps of these glasses can miss those of real films by about 2 eV either way. Silica's is 9.9 eV against a measured 8.9 (Afanas'ev and Stesmans, 2000)."], "quench_ps": 13.8, "partly_crystallised": false, "density_g_cm3": 2.53, "optical_permittivity_zz": 2.377, "gap_ev": {"r2scan": 4.867, "hse06": 5.927, "dielectric_dependent_pbe0": 8.395, "dielectric_dependent_pbe0_with_vibrations": 8.045}, "cations": {"Al": {"anions_around": 4.5, "median_bond_angstrom": 1.804}, "Si": {"anions_around": 4.0, "median_bond_angstrom": 1.622}}, "largest_force_left_ev_angstrom": 0.014, "structure_from_learned_potential": {"lattice_angstrom": [[11.848, 0.0, 0.0], [0.0, 11.848, 0.0], [0.0, 0.0, 11.848]], "sites_fractional": [["Al", 0.7048, 0.5455, 0.5377], ["O", 0.095, 0.0857, 0.3579], ["O", 0.4869, 0.5093, 0.8442], ["O", 0.1717, 0.7428, 0.2712], ["Si", 0.5373, 0.0784, 0.7838], ["Al", 0.5485, 0.7599, 0.5587], ["O", 0.0706, 0.8852, 0.7217], ["Si", 0.7611, 0.9543, 0.3884], ["Al", 0.161, 0.0581, 0.8598], ["Al", 0.6544, 0.7091, 0.3762], ["Si", 0.5436, 0.7222, 0.1444], ["O", 0.0677, 0.8766, 0.4406], ["O", 0.0387, 0.3117, 0.8103], ["O", 0.6061, 0.2227, 0.4749], ["O", 0.6464, 0.5044, 0.6688], ["Al", 0.7331, 0.2451, 0.8114], ["Al", 0.9484, 0.646, 0.8935], ["O", 0.2771, 0.3832, 0.7884], ["Al", 0.8903, 0.5733, 0.3217], ["Si", 0.334, 0.4126, 0.6618], ["O", 0.9176, 0.5167, 0.8395], ["Si", 0.3589, 0.0526, 0.1654], ["O", 0.2959, 0.1402, 0.2423], ["O", 0.9735, 0.6514, 0.4431], ["O", 0.1991, 0.7507, 0.0621], ["O", 0.8371, 0.2252, 0.495], ["O", 0.6128, 0.7325, 0.8699], ["O", 0.9504, 0.4365, 0.3667], ["O", 0.141, 0.133, 0.7355], ["O", 0.2831, 0.9393, 0.1365], ["O", 0.4989, 0.9528, 0.8057], ["O", 0.746, 0.4024, 0.4698], ["O", 0.6592, 0.0925, 0.0901], ["Al", 0.8612, 0.7329, 0.5], ["O", 0.7628, 0.9344, 0.9436], ["O", 0.47, 0.0414, 0.4612], ["O", 0.1571, 0.3098, 0.3458], ["O", 0.7718, 0.6124, 0.4054], ["O", 0.7022, 0.9876, 0.2662], ["Al", 0.2528, 0.7011, 0.9162], ["Si", 0.565, 0.4359, 0.7479], ["O", 0.8653, 0.8464, 0.6158], ["O", 0.9824, 0.6349, 0.0402], ["Si", 0.1029, 0.7556, 0.7385], ["Al", 0.1799, 0.2643, 0.7916], ["Al", 0.0373, 0.5689, 0.5468], ["O", 0.1141, 0.5295, 0.2121], ["Al", 0.9571, 0.9532, 0.6624], ["Al", 0.3558, 0.4462, 0.9089], ["Si", 0.869, 0.6387, 0.1238], ["O", 0.6345, 0.6949, 0.2384], ["O", 0.0783, 0.179, 0.1435], ["O", 0.7654, 0.8193, 0.4123], ["O", 0.9426, 0.4645, 0.6056], ["Al", 0.2937, 0.8052, 0.2128], ["O", 0.9853, 0.044, 0.5455], ["O", 0.8728, 0.0947, 0.1081], ["Al", 0.906, 0.3693, 0.4932], ["Al", 0.446, 0.9281, 0.3731], ["O", 0.8387, 0.7427, 0.8381], ["O", 0.4245, 0.7517, 0.2022], ["O", 0.7418, 0.2298, 0.2979], ["O", 0.4646, 0.3803, 0.6703], ["Al", 0.5094, 0.8103, 0.7852], ["Al", 0.7487, 0.0744, 0.9669], ["O", 0.051, 0.9565, 0.0994], ["Al", 0.1889, 0.8014, 0.4083], ["Al", 0.1708, 0.8978, 0.0429], ["O", 0.2654, 0.3233, 0.5876], ["O", 0.5283, 0.618, 0.0602], ["O", 0.5885, 0.6346, 0.493], ["O", 0.6583, 0.115, 0.8417], ["Si", 0.3088, 0.6836, 0.63], ["O", 0.9441, 0.6962, 0.2297], ["Si", 0.3751, 0.1976, 0.9492], ["O", 0.3189, 0.5467, 0.6379], ["Al", 0.7325, 0.7932, 0.9467], ["Al", 0.6005, 0.9684, 0.151], ["O", 0.2823, 0.562, 0.9444], ["Si", 0.7236, 0.2701, 0.4268], ["O", 0.1353, 0.4804, 0.4731], ["O", 0.0274, 0.2771, 0.5483], ["O", 0.7936, 0.6505, 0.6069], ["Al", 0.0965, 0.4474, 0.3248], ["O", 0.8883, 0.9964, 0.362], ["Al", 0.7612, 0.1212, 0.202], ["Al", 0.9309, 0.1739, 0.6032], ["O", 0.0507, 0.6653, 0.6547], ["Al", 0.1543, 0.331, 0.4959], ["O", 0.0298, 0.1001, 0.9377], ["Al", 0.9365, 0.4108, 0.7477], ["O", 0.4016, 0.7418, 0.8815], ["O", 0.472, 0.9954, 0.2293], ["O", 0.4037, 0.1065, 0.048], ["O", 0.3092, 0.8774, 0.3549], ["Al", 0.505, 0.6405, 0.9221], ["O", 0.7787, 0.7061, 0.053], ["O", 0.9132, 0.0834, 0.7286], ["Al", 0.7723, 0.7591, 0.7046], ["O", 0.5429, 0.8267, 0.4245], ["O", 0.3925, 0.3266, 0.9832], ["O", 0.4439, 0.1637, 0.8359], ["O", 0.6947, 0.0218, 0.4871], ["Si", 0.0156, 0.999, 0.4181], ["O", 0.4311, 0.7475, 0.6491], ["O", 0.2407, 0.7323, 0.7407], ["O", 0.0856, 0.7121, 0.8679], ["Al", 0.157, 0.1803, 0.2672], ["O", 0.589, 0.8411, 0.0817], ["O", 0.5617, 0.1057, 0.6524], ["Al", 0.9523, 0.184, 0.8374], ["O", 0.8494, 0.2844, 0.7195], ["O", 0.6309, 0.8087, 0.6724], ["O", 0.2096, 0.9328, 0.909], ["Si", 0.0075, 0.0837, 0.0792], ["O", 0.8269, 0.1989, 0.9189], ["Si", 0.5786, 0.0946, 0.5183], ["Al", 0.0882, 0.6653, 0.1658], ["O", 0.2412, 0.1842, 0.9118], ["O", 0.6313, 0.3441, 0.8195], ["O", 0.8313, 0.5279, 0.1894], ["O", 0.2452, 0.7204, 0.5181]]}, "structure_after_r2scan": {"lattice_angstrom": [[11.822, 0.022, 0.227], [0.022, 11.609, -0.243], [0.227, -0.243, 11.833]], "sites_fractional": [["Al", 0.7006, 0.5507, 0.5441], ["O", 0.1049, 0.0808, 0.3522], ["O", 0.4781, 0.4968, 0.8447], ["O", 0.1764, 0.7395, 0.2723], ["Si", 0.5418, 0.0725, 0.7877], ["Al", 0.5434, 0.7684, 0.5584], ["O", 0.0704, 0.9085, 0.7344], ["Si", 0.7693, 0.9537, 0.3759], ["Al", 0.1415, 0.0352, 0.8436], ["Al", 0.6537, 0.7034, 0.3745], ["Si", 0.5438, 0.6976, 0.1461], ["O", 0.0777, 0.8768, 0.4473], ["O", 0.0351, 0.3282, 0.8275], ["O", 0.6112, 0.2289, 0.5026], ["O", 0.6345, 0.5174, 0.6747], ["Al", 0.7406, 0.2407, 0.8045], ["Al", 0.927, 0.665, 0.9091], ["O", 0.2738, 0.3747, 0.7814], ["Al", 0.8935, 0.5687, 0.321], ["Si", 0.3344, 0.4074, 0.6561], ["O", 0.8977, 0.5369, 0.8405], ["Si", 0.371, 0.0483, 0.1568], ["O", 0.3092, 0.1403, 0.2392], ["O", 0.974, 0.6524, 0.442], ["O", 0.1991, 0.7503, 0.0626], ["O", 0.8424, 0.2276, 0.4985], ["O", 0.6115, 0.7264, 0.8693], ["O", 0.9535, 0.4333, 0.3677], ["O", 0.1042, 0.14, 0.743], ["O", 0.2853, 0.9376, 0.134], ["O", 0.5, 0.9508, 0.8274], ["O", 0.7508, 0.4086, 0.4859], ["O", 0.6537, 0.1161, 0.0995], ["Al", 0.8561, 0.7337, 0.496], ["O", 0.7285, 0.9424, 0.9942], ["O", 0.4774, 0.0507, 0.4485], ["O", 0.1631, 0.3091, 0.3418], ["O", 0.7728, 0.6112, 0.406], ["O", 0.7147, 0.9868, 0.2545], ["Al", 0.253, 0.7049, 0.9148], ["Si", 0.5607, 0.4295, 0.742], ["O", 0.864, 0.8515, 0.6115], ["O", 0.0002, 0.618, 0.0404], ["Si", 0.0945, 0.7697, 0.7494], ["Al", 0.17, 0.2644, 0.8021], ["Al", 0.0382, 0.5796, 0.5486], ["O", 0.1203, 0.5239, 0.2113], ["Al", 0.9541, 0.9593, 0.6587], ["Al", 0.3432, 0.4415, 0.9065], ["Si", 0.884, 0.6256, 0.1213], ["O", 0.626, 0.6632, 0.2412], ["O", 0.0877, 0.1766, 0.1402], ["O", 0.7656, 0.8175, 0.4029], ["O", 0.9499, 0.4736, 0.6129], ["Al", 0.2951, 0.8039, 0.208], ["O", 0.99, 0.0493, 0.5454], ["O", 0.8712, 0.1091, 0.1105], ["Al", 0.9123, 0.374, 0.4995], ["Al", 0.4545, 0.9312, 0.3608], ["O", 0.8267, 0.7744, 0.8399], ["O", 0.4219, 0.7384, 0.1932], ["O", 0.7366, 0.2383, 0.3113], ["O", 0.4649, 0.3736, 0.6609], ["Al", 0.5089, 0.8071, 0.7896], ["Al", 0.7449, 0.0913, 0.9754], ["O", 0.044, 0.9547, 0.1003], ["Al", 0.1992, 0.7996, 0.41], ["Al", 0.17, 0.8996, 0.0451], ["O", 0.2734, 0.3208, 0.5716], ["O", 0.5317, 0.5962, 0.0519], ["O", 0.5866, 0.6371, 0.4954], ["O", 0.6643, 0.1094, 0.8418], ["Si", 0.3061, 0.6852, 0.6356], ["O", 0.9466, 0.693, 0.2291], ["Si", 0.3657, 0.1898, 0.9414], ["O", 0.3178, 0.5462, 0.6433], ["Al", 0.7188, 0.7908, 0.9601], ["Al", 0.6268, 0.9606, 0.1259], ["O", 0.2661, 0.5609, 0.9359], ["Si", 0.726, 0.2742, 0.4432], ["O", 0.1379, 0.4858, 0.4726], ["O", 0.0323, 0.2814, 0.5481], ["O", 0.7916, 0.6551, 0.6085], ["Al", 0.1015, 0.4468, 0.3251], ["O", 0.9, 0.9893, 0.3594], ["Al", 0.7547, 0.1349, 0.2055], ["Al", 0.9329, 0.1812, 0.6073], ["O", 0.0486, 0.6874, 0.6522], ["Al", 0.1589, 0.3333, 0.4912], ["O", 0.0212, 0.0923, 0.9375], ["Al", 0.9373, 0.4238, 0.7561], ["O", 0.4019, 0.7357, 0.8841], ["O", 0.4842, 0.9856, 0.2105], ["O", 0.4022, 0.0995, 0.0347], ["O", 0.317, 0.878, 0.3508], ["Al", 0.5045, 0.6316, 0.919], ["O", 0.8095, 0.6934, 0.0303], ["O", 0.8948, 0.0857, 0.7282], ["Al", 0.7674, 0.7699, 0.7059], ["O", 0.5429, 0.8272, 0.4212], ["O", 0.3657, 0.3223, 0.9838], ["O", 0.4494, 0.169, 0.8308], ["O", 0.7004, 0.0258, 0.4763], ["Si", 0.024, 0.9976, 0.4171], ["O", 0.4264, 0.7532, 0.6546], ["O", 0.232, 0.7347, 0.7506], ["O", 0.061, 0.7333, 0.8747], ["Al", 0.1668, 0.1764, 0.2619], ["O", 0.606, 0.8112, 0.0871], ["O", 0.5624, 0.0774, 0.6524], ["Al", 0.9586, 0.1855, 0.8361], ["O", 0.8589, 0.2914, 0.718], ["O", 0.6257, 0.815, 0.6735], ["O", 0.2081, 0.9244, 0.9077], ["Si", 0.0056, 0.0855, 0.08], ["O", 0.8271, 0.2074, 0.9181], ["Si", 0.5821, 0.0932, 0.5188], ["Al", 0.0961, 0.6595, 0.1628], ["O", 0.2377, 0.1649, 0.8937], ["O", 0.6326, 0.3347, 0.8001], ["O", 0.8359, 0.5195, 0.1878], ["O", 0.2509, 0.7228, 0.5225]]}, "run_times": ["r²SCAN and HSE06 on the channel's crystal in our DFT code (8 atoms): 28 s on 16 vCPUs (AMD EPYC).", "melt and quench of the insulator on the channel with PET-MAD, 10 runs (267 atoms): 795 to 1,652 s each on 16 vCPUs (AMD EPYC, Intel Xeon).", "r²SCAN relaxation of the stack in our DFT code, 10 runs (267 atoms): 190 to 432 s each on 16 vCPUs (AMD EPYC, Intel Xeon).", "melt, quench and vibrations of the glass with PET-MAD, on its energy's gradient, 6 runs (122 atoms): 3,114 to 6,176 s each on 4 vCPUs (AMD EPYC, Intel Xeon).", "r²SCAN relaxation of the glass in our DFT code, 6 runs (122 atoms): 150 to 490 s each on 16 vCPUs (AMD EPYC, Intel Xeon).", "levels of the glass in our DFT code, once with HSE06 and twice with dielectric-dependent PBE0, 6 runs (122 atoms): 171 to 415 s each on 16 vCPUs (AMD EPYC, Intel Xeon)."]}